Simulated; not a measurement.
{"formula": "Mg2Ni12Si7", "space_group": "P-6", "property": "Bader charges", "method": {"name": "r²SCAN, with Bader's analysis of the density", "program": "our DFT code", "known_error": "In our tests on over 100 crystals, our DFT code's and VASP's mean charges of an element differed by 0.01 e in the median, and by about 0.3 e at most, in perchlorates, where our DFT code's match a calculation with all the electrons."}, "notes": ["Sites are numbered by element in the order of the structure's list, and are given only where an element's atoms differ by 0.05 e or more.", "A Bader charge is not an oxidation state: in a salt it's usually smaller, and in an alloy it also counts how the atoms share the space.", "Our own script averages the atoms' charges, and gives any maximum of the density on a bond between two like atoms of a non-metal or metalloid to those atoms.", "Electrons between the atoms, as in an electride, count as an atom's unless the density has a maximum there."], "values": {"mean_charges_e": {"Mg": 1.67, "Ni": -0.42, "Si": 0.24}, "charges_of_unlike_sites_e": {"Ni1": -0.57, "Ni2": -0.53, "Ni3": -0.53, "Ni4": -0.03, "Si1": 0.53, "Si2": 0.16, "Si3": 0.22}, "mean_basin_volumes_Å3": {"Mg": 5.6, "Ni": 12.6, "Si": 13.0}}, "structure": {"cell": {"a": 9.138, "c": 3.504}, "sites": [["Mg", "1a", 0, 0, 0], ["Mg", "1d", "1/3", "2/3", 0.5], ["Ni", "3j", 0.107, 0.3928, 0], ["Ni", "3j", 0.3883, 0.2102, 0], ["Ni", "3k", 0.0456, 0.7672, 0.5], ["Ni", "3k", 0.5422, 0.1153, 0.5], ["Si", "1e", "2/3", "1/3", 0], ["Si", "3j", 0.0723, 0.6175, 0], ["Si", "3k", 0.2575, 0.0384, 0.5]], "relaxed_in": "r²SCAN", "starting_structure": "a calculated one from the Alexandria database"}, "ground_state": {"method": "r²SCAN", "program": "our DFT code", "energy_above_hull_meV_per_atom": 37, "magnetic_order": "none"}, "run_times": {"this_property": ["Our DFT code, r²SCAN single point with Bader charges (21 atoms, 504 k-points): 55 s on 16 vCPUs (AMD EPYC)."]}}